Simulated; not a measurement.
{"formula": "FeSi4As4", "space_group": "P1", "property": "point defect", "of": {"defect": "Te on As's site", "site": ["As", "1a", 0.3335, 0.2321, 0.7744]}, "method": {"name": "HSE06 supercell at one k-point, with the atoms held where r²SCAN left them after a search in PBEsol, and corrected for its size", "program": "VASP 6.6.1, with our DFT code for the band gap and the permittivities, and pydefect 0.10.1 for the correction"}, "notes": ["Only the nearest neighbours are listed, so longer bonds may be left out.", "The remaining notes are on the crystal's structure and ground state.", "r²SCAN puts the magnetic metals Cr, Fe and Co too low in energy beside many of their compounds, so one that has been made can seem unstable, most of all where that element is among its competing phases.", "The gap in r²SCAN is typically 20 to 30% too narrow, by our tests."], "structure": {"cell": {"a": 5.073, "b": 5.781, "c": 6.3, "alpha": 85.16, "beta": 68.42, "gamma": 70.17}, "sites": [["Fe", "1a", 0, 0, 0], ["Si", "1a", 0.2402, 0.3536, 0.4351], ["Si", "1a", 0.3345, 0.6206, 0.8926], ["Si", "1a", 0.6936, 0.7943, 0.2132], ["Si", "1a", 0.8551, 0.98, 0.7082], ["As", "1a", 0.1617, 0.0223, 0.3142], ["As", "1a", 0.3335, 0.2321, 0.7744], ["As", "1a", 0.6372, 0.4163, 0.1194], ["As", "1a", 0.7621, 0.6573, 0.5694]], "relaxed_in": "r²SCAN", "starting_structure": "a calculated one from the Alexandria database"}, "values": {"host_band_gap_eV": 1.75, "further_charges_may_be_stable": true}, "ground_state": {"method": "r²SCAN", "program": "our DFT code", "energy_above_hull_meV_per_atom": 82, "magnetic_order": "none"}, "notes_on_the_results": {"notes": ["Charges from +1 to −1 were calculated, in a supercell of 54 atoms whose images lie 9.8 Å apart. There, at one mean-value k-point, away from Γ, VASP relaxed 13 defect structures with PBEsol, and then, with r²SCAN, the best at each charge that the defect held. A relaxation stops, often at its first step in the second functional, once it is predicted to gain under 4 meV more in the first or 8 meV in the second, and that gain is counted. One that runs out of steps may have up to 50 meV left. The size correction (after Kumagai and Oba) uses a static permittivity of 18 to 21 by axis. Of three sites it is on the one that is lowest at a charge of +1, by 0.06 and 0.28 eV in PBEsol. Its other charges were started only there, and on another site its levels may differ. Of the four sites that As has, only three were calculated.", "VASP then ran HSE06 on two of the defect's structures and on the perfect cell, with the atoms held. Those are the states that were stable in r²SCAN or might become so, and the hybrid hasn't tested any other charge. The valence-band top is the perfect cell's highest level, moved by r²SCAN's step from its k-point to the true top, and the gap of 1.7 eV is HSE06's by our DFT code.", "As the Fermi level rises through the gap, the defect's charge goes from +1 to −1. (+1/−1) lies 1.65 eV above the valence-band top and 0.09 eV below the conduction-band bottom. It takes more than one electron at once, but there the charge 0 lies 0.06 eV higher by a hydrogen-like estimate, so near that a negative U isn't shown.", "Counting from the valence-band top, the study from r²SCAN's energies, in the same gap, has (+1/−1) at 1.68 eV.", "At a charge of +1, it has 3 Si at 2.53 to 2.63 Å and 1 Fe at 2.56 Å, where As had 3 Si at 2.36 to 2.44 Å and 1 Fe at 2.48 Å. At a charge of −1, it has 3 Si at 2.57 to 3.01 Å and 1 Fe at 2.60 Å, where As had 3 Si at 2.36 to 2.44 Å and 1 Fe at 2.48 Å, and one Si atom has moved 0.8 Å away from the defect's site.", "The level (+1/−1) lies so near the conduction-band bottom that the charge −1 may not be stable. HSE06 may make the gap of a non-magnetic compound of Fe far too wide, as it does pyrite's by over 1 eV, so levels may lie nearer one edge or both than is given."], "on_the_method": {"known_error": "Twenty donors' levels were 0.13 eV from measured ones on average, but the eight deeper than 0.1 eV were 0.3 off and the worst 1.2."}}, "run_times": {"this_property": ["Our DFT code, r²SCAN single point (9 atoms, 75 k-points): 14 s on 4 vCPUs (AMD EPYC).", "Our DFT code, HSE06 single point with band energies (9 atoms, 120 k-points, bands at 8 k-points): 4.3 min on 16 vCPUs (AMD EPYC).", "Our DFT code, r²SCAN single point with band energies (9 atoms, 150 k-points, bands at 4 k-points): 14 s on 4 vCPUs (AMD EPYC).", "Our DFT code, r²SCAN DFPT Γ-point phonons, permittivity and Born charges with their ground state (9 atoms, 150 k-points, further k-points of its own for the field's response): 55 s on 16 vCPUs (AMD EPYC).", "pydefect, finite-size charge corrections, 14 runs: 2 s each on 4 vCPUs (AMD EPYC), summing to 28 s.", "Its runs, timed or not, include those on the perfect crystal, and the semilocal search for the defect's structures."]}}